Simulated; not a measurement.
{"formula": "Ti3O5", "space_group": "C2/m", "property": "magnetic ground state among collinear orders", "method": {"name": "r²SCAN+U (U = 1.4 eV on Ti)", "program": "dft", "known_error": "On oxides and halides with a U in our tests, it told rightly whether a magnet has a net moment or is an antiferromagnet in 158 of 184, missed measured ordered moments by 0.3 μB on average, and gave an order to 10 of 11 that really have none."}, "notes": ["The moments are spins alone, and a site's is that within a sphere whose radius is about 0.4 of its atom's shortest bond.", "A label such as Ti1 counts that element's sites, in the structure's order.", "A real form can lie above another if it is made at high pressure or temperature. DFT can also misrank two forms, as r²SCAN puts rutile above anatase, and hcp Co above bcc.", "A U can give moments to a compound with one d electron that really has none, as it does the metal SrVO₃, and VO₂, whose ions really pair."], "caution": "Some of these results are doubtful; see the notes after them.", "values": {"magnetic_order": "antiferromagnetic", "kind_of_order_is_decided_in_this_method": true, "net_moment_μB_per_formula_unit": 0.0, "site_moments_μB": {"Ti1": [0.56, -0.56], "Ti2": [0.6, -0.6]}, "list_of_orders": [{"order": "the ground state's order (spins opposed in all of the Ti2–Ti2 pairs at 2.79 Å, all of the Ti1–Ti1 pairs at 2.99 Å, all of the Ti1–Ti2 pairs at 3.05 Å, all of the Ti2–Ti2 pairs at 3.15 Å, none of the Ti1–Ti1 pairs at 3.81 Å, none of the Ti2–Ti2 pairs at 3.81 Å and none of the Ti1–Ti2 pairs at 4.27 Å)", "energy_meV_per_magnetic_atom": -201}, {"order": "spins opposed in all of the Ti2–Ti2 pairs at 2.79 Å, all of the Ti1–Ti1 pairs at 2.99 Å, all of the Ti1–Ti2 pairs at 3.05 Å, half of the Ti2–Ti2 pairs at 3.15 Å, all of the Ti1–Ti1 pairs at 3.81 Å, all of the Ti2–Ti2 pairs at 3.81 Å and none of the Ti1–Ti2 pairs at 4.27 Å", "energy_meV_per_magnetic_atom": -201}, {"order": "spins opposed in all of the Ti2–Ti2 pairs at 2.79 Å, all of the Ti1–Ti1 pairs at 2.99 Å, none of the Ti1–Ti2 pairs at 3.05 Å, none of the Ti2–Ti2 pairs at 3.15 Å, none of the Ti1–Ti1 pairs at 3.81 Å, none of the Ti2–Ti2 pairs at 3.81 Å and all of the Ti1–Ti2 pairs at 4.27 Å", "energy_meV_per_magnetic_atom": -155}, {"order": "parallel spins", "energy_meV_per_magnetic_atom": 0}]}, "structure": {"cell": {"a": 9.949, "b": 3.808, "c": 9.506, "beta": 91.58}, "sites": [["Ti", "4i", 0.0605, 0, 0.3579], ["Ti", "4i", 0.1336, 0, 0.0479], ["Ti", "4i", 0.2144, 0, 0.7318], ["O", "4i", 0.0465, 0, 0.8462], ["O", "4i", 0.1249, 0, 0.5631], ["O", "4i", 0.2467, 0, 0.2435], ["O", "4i", 0.3187, 0, 0.9384], ["O", "4i", 0.3991, 0, 0.6583]], "relaxed_in": "r²SCAN+U (U = 1.4 eV on Ti)", "starting_structure": "a measured one from the Crystallography Open Database"}, "ground_state": {"method": "r²SCAN+U", "program": "dft", "energy_above_hull_meV_per_atom": 16}, "notes_on_the_results": {"notes": ["By their coarse meshes of k-points, the list's energies can be several meV off.", "The crystal lies 16 meV per atom above another structure of this formula, one from the Materials Project in space group C2/m too but with its atoms arranged differently.", "Spins are opposed in all of the Ti2–Ti2 pairs at 2.79 Å and in all of the Ti1–Ti1 pairs at 2.99 Å. The spins form alternating (112) layers, 1.3 to 1.5 Å apart. The pairs that O bridges at over 140° are Ti–O–Ti at 3.81 Å (151 to 154°) and 4.27 Å (175°), all parallel.", "This is the lowest state found from 61 collinear starts. The list's distances and energies, per magnetic atom, are from rougher runs with fewer k-points, on one structure close to the final one. With the two compared states relaxed and with the full k-points, this state lies 95 meV per magnetic atom below parallel spins. The list leaves out further states, from −154 up. In the list, the state at 0 is a metal. The atoms that count as magnetic here are 2/3 of the Ti.", "The electrons with a U may settle in several states, and this is the lowest that a search found in this cell."]}}